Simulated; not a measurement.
{"formula": "Mg2Zr5O12", "space_group": "P-1", "property": "refractive index and optical absorption", "method": {"name": "r²SCAN by independent particles, moved to HSE06's gap, without excitons, local fields, phonons or spin–orbit coupling", "program": "dft", "known_error": "In our tests on 54 crystals with direct gaps over 1.2 eV, it missed the refractive index measured below the gap by 3% on average, while Abbe numbers were about a quarter too high, and absorption near the edge was often only half the measured."}, "notes": ["The remaining notes are on the crystal's structure and ground state.", "The gap in r²SCAN is typically 20 to 30% too narrow, by our tests."], "values": {"refractive_index_at_long_wavelengths": 2.02, "electronic_permittivity": 4.09, "refractive_index_at_589_nm": 2.06, "refractive_index_at_589_nm_by_polarisation": {"at 56° from a": 2.03, "at 37° from b": 2.07, "at 38° from a": 2.08}, "birefringence_at_long_wavelengths": 0.05, "birefringence_at_589_nm": 0.054, "abbe_number": 42, "onset_of_direct_absorption_at_1_per_μm_eV": 5.75, "onset_above_band_gap_eV": 0.04, "onset_of_direct_absorption_at_10_per_μm_eV": 6.05, "direct_absorption_at_589_nm_per_μm": 0, "efficiency_of_an_ideal_solar_cell_0.5_μm_thick_by_direct_absorption_percent": 0.0}, "structure": {"cell": {"a": 6.071, "b": 6.171, "c": 12.417, "alpha": 99.52, "beta": 99.45, "gamma": 98.89}, "sites": [["Mg", "2i", 0.0965, 0.1372, 0.4097], ["Mg", "2i", 0.3614, 0.6789, 0.9538], ["Zr", "2i", 0.1135, 0.1457, 0.9116], ["Zr", "2i", 0.1784, 0.3908, 0.6808], ["Zr", "2i", 0.2011, 0.3858, 0.1798], ["Zr", "2i", 0.3646, 0.6998, 0.4491], ["Zr", "2i", 0.4868, 0.9929, 0.7523], ["O", "2i", 0.0529, 0.413, 0.8356], ["O", "2i", 0.0727, 0.8129, 0.4594], ["O", "2i", 0.0786, 0.8197, 0.9565], ["O", "2i", 0.0868, 0.4187, 0.3397], ["O", "2i", 0.1635, 0.064, 0.7106], ["O", "2i", 0.189, 0.0531, 0.1909], ["O", "2i", 0.3136, 0.421, 0.039], ["O", "2i", 0.3278, 0.4511, 0.5473], ["O", "2i", 0.4101, 0.674, 0.7813], ["O", "2i", 0.4265, 0.6816, 0.2847], ["O", "2i", 0.4347, 0.0829, 0.4101], ["O", "2i", 0.441, 0.1098, 0.9092]], "relaxed_in": "r²SCAN", "starting_structure": "a calculated one from the Materials Project"}, "ground_state": {"method": "r²SCAN", "program": "dft", "energy_above_hull_meV_per_atom": 44, "magnetic_order": "none"}, "notes_on_the_results": {"notes": ["Every transition is moved up by 1.13 eV, which makes the least direct gap 5.72 eV, as in HSE06. That is also its band gap, to within 0.02 eV.", "The transition across r²SCAN's least direct gap, at Γ, is weak: its Kane energy 2|p|²/m is 0.24 eV, as a mean over polarisations. The first transition at that point whose mean Kane energy is 1 eV or more lies 1.05 eV higher.", "Some polarisation reaches 1 per μm at 5.72 eV, and at 5.89 eV all of them do, a spread of 0.17 eV. The first polarisation lies at 34° from c and the last at 50° from c, 73° apart.", "Up to 13 eV, the mean ε₂, smoothed, has a peak of 6.4 at 10.2 eV.", "The onsets share the error of HSE06's gap. In our tests on crystals other than halides to which it gave 4 to 6 eV, HSE06 missed 14 measured band gaps by 0.4 eV on average, nearly always too narrow, and 28 edges of absorption by as much, either way."]}, "run_times": {"this_property": ["HSE06 single point with band energies (38 atoms, 18 k-points, bands at 8 k-points): 70 s on 16 vCPUs (Intel Xeon).", "r²SCAN single point with independent-particle optics, 2 runs (38 atoms, 40 k-points): 29 s (1 k-point for the optics, 116 empty bands) and 13 min (152 empty bands) on 16 vCPUs (AMD EPYC).", "Together these used 4.0 vCPU-hours."]}}